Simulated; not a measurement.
{"formula": "MgScInCl6", "space_group": "P-31c", "property": "refractive index and optical absorption", "method": {"name": "r²SCAN+rVV10 by independent particles, moved to HSE06's gap, without excitons, local fields, phonons or spin–orbit coupling", "program": "dft", "known_error": "In our tests on 54 crystals with direct gaps over 1.2 eV, it missed the refractive index measured below the gap by 3% on average, while Abbe numbers were about a quarter too high, and absorption near the edge was often only half the measured."}, "notes": ["The onsets share the error of HSE06's gap. In our tests on 31 oxides and halides of Zn, Cd, Ga, In, Ge, Sn or Sb, HSE06's gap was nearly always narrower than the measured one, by 0.55 eV on average.", "The remaining notes are on the crystal's structure and ground state.", "The gap of a halide in r²SCAN+rVV10 is typically 25 to 35% too narrow, by our tests."], "values": {"refractive_index_at_long_wavelengths": 1.84, "electronic_permittivity": 3.39, "refractive_index_at_589_nm": 1.9, "refractive_index_at_589_nm_by_polarisation": {"across c": 1.89, "along c": 1.92}, "birefringence_at_long_wavelengths": 0.022, "birefringence_at_589_nm": 0.03, "abbe_number": 20, "onset_of_direct_absorption_at_1_per_μm_eV": 3.84, "onset_above_band_gap_eV": 0.24, "onset_of_direct_absorption_at_10_per_μm_eV": 3.95, "direct_absorption_at_589_nm_per_μm": 0, "efficiency_of_an_ideal_solar_cell_0.5_μm_thick_by_direct_absorption_percent": 0.2}, "structure": {"cell": {"a": 6.485, "c": 13.614}, "sites": [["Mg", "2c", "1/3", "2/3", 0.25], ["Sc", "2d", "2/3", "1/3", 0.25], ["In", "2b", 0, 0, 0], ["Cl", "12i", 0.0008, 0.3738, 0.6449]], "relaxed_in": "r²SCAN+rVV10", "starting_structure": "a calculated one from the Alexandria database"}, "ground_state": {"method": "r²SCAN+rVV10", "program": "dft", "energy_above_hull_meV_per_atom": 16, "magnetic_order": "none"}, "notes_on_the_results": {"notes": ["Every transition is moved up by 0.91 eV, which makes the least direct gap 3.73 eV, as in HSE06. The band gap in HSE06 is 3.60 eV, and without phonons nothing is absorbed between the two.", "The transition across r²SCAN+rVV10's least direct gap, at Γ, is forbidden or nearly so: its Kane energy 2|p|²/m is under 0.01 eV. The first transition at that point whose mean Kane energy is 1 eV or more lies 1.75 eV higher.", "The polarisations' onsets lie close together: their spread, from where one reaches 1 per μm to where all do, is 0.05 eV.", "Up to 11 eV, the mean ε₂, smoothed by 0.1 eV, has peaks of 2.6 at 4.1 eV, 5.8 at 6.1 eV, 2.6 at 7.2 eV and 3.8 at 8.2 eV."]}, "run_times": {"this_property": ["HSE06 single point with band energies (18 atoms, 32 k-points, bands at 2 k-points): 65 s on 16 vCPUs (Intel Xeon).", "r²SCAN+rVV10 single point with independent-particle optics (18 atoms, 48 k-points, 175 bands, k·p interpolation between the k-points): 2.0 min on 4 vCPUs (Intel Xeon).", "r²SCAN+rVV10 single point with independent-particle optics (18 atoms, 48 k-points, 1 k-point for the optics, 48 empty bands): 71 s on 4 vCPUs (Intel Xeon).", "Together these used 30 vCPU-minutes."]}}